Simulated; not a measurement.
{"formula": "BaS", "space_group": "Fm-3m", "property": "the gap in a hybrid whose share of exact exchange follows the crystal's screening", "method": {"name": "a dielectric-dependent hybrid, starting from the crystal as relaxed in r²SCAN+rVV10", "program": "dft", "run_in": "DD-r²SCANH with spin–orbit coupling", "in_general": "DD-r²SCANH is r²SCAN with a share 1/ε∞ of exact exchange at every range. Elements beyond Ni bring spin–orbit coupling, except beside some lanthanides. Zero-point motion, narrowing wide gaps by up to 1 eV, is omitted. Allowing for both, over 39 solids (Riemelmoser et al., 2026, Nat. Commun. 17, 8323) its mean error was 0.1 eV for gaps under 4.5 eV and 0.4 above. HSE06 rivals it only below 2 eV. The DFT code gives the permittivity and the levels, and our own scripts find the band edges among them.", "caveats": ["This hybrid has no fitted number, but its authors chose r²SCAN as its base by agreement with measured band gaps, and this crystal may have been among those compared."]}, "notes": ["That share is the inverse of the electronic permittivity, which by perturbation theory in r²SCAN is 4.41."], "structure": {"cell": {"a": 6.392}, "sites": [["Ba", "4a", 0, 0, 0], ["S", "4b", 0.5, 0.5, 0.5]], "relaxed_in": "r²SCAN+rVV10", "starting_structure": "a measured one from the Crystallography Open Database"}, "values": {"band_gap_by_DD-r²SCANH_in_eV": 3.83, "excess_of_the_least_direct_gap_over_the_band_gap_by_DD-r²SCANH_in_eV": 0.1, "electronic_permittivity_by_r²SCAN": 4.41}, "notes_on_the_results": {"notes": ["The DFT code calculated the crystal as relaxed in r²SCAN+rVV10, with no atom moved, in the dielectric-dependent hybrid DD-r²SCANH, which here is r²SCAN with 22.7% exact exchange at every range.", "Band gap in DD-r²SCANH, with spin–orbit coupling: 3.83 eV, indirect, from Γ to X. The least direct gap is 3.92 eV, at X. Without the coupling the band gap is 3.88 eV."]}, "run_times": {"this_calculation": ["r²SCAN DFPT permittivity and Born charges with their ground state (2 atoms, 6×6×6 k-mesh, 6×6×6 k-mesh for the field's response in a reduced basis): 13 s on 4 vCPUs (Intel Xeon).", "r²SCAN-based global hybrid single point with band energies (2 atoms, 5×5×5 k-mesh, bands at 3 k-points): 11 s on 16 vCPUs (Intel Xeon).", "r²SCAN+SOC single point with band energies (2 atoms, 5×5×5 k-mesh, with a search for the band edges over many further k-points): 6 s on 4 vCPUs (Intel Xeon).", "r²SCAN-based global hybrid+SOC single point with band energies (2 atoms, 5×5×5 k-mesh, bands at 1 k-point): 12 s on 16 vCPUs (Intel Xeon).", "Together these used 7.4 vCPU-minutes."]}}